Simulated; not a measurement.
{"formula": "CaB2S4", "space_group": "Cccm", "property": "Seebeck coefficient against doping and temperature", "of": {"carriers": "electrons"}, "method": {"name": "Boltzmann equation at a constant relaxation time, on HSE06's bands with spin–orbit coupling, as our own script fitted them to its levels and r²SCAN's", "program": "The DFT code and BoltzTraP2 26.3.1", "known_error": "In our only tests with gaps over 1 eV in r²SCAN, on three oxides and TiCoSb, whose gaps reach 2.2 eV, it fell short of all 14 measured coefficients, typically by a third. Our checks add no k-points between the lines that a note describes, so a value can occasionally be off by several times what they show, above all where many bands cross near an edge, as in a supercell."}, "notes": ["Each mass is that of one parabolic band with as many electrons and the same conductivity or Seebeck coefficient.", "The values without an axis are for grains of all orientations side by side.", "While one sign of carrier conducts, the coefficient depends on how the relaxation time changes with energy, and not on its length. The second set of values has scattering in proportion to the density of states, which in doped crystals missed measurements by more, nearly always falling short, and sometimes had the wrong sign.", "The highest power factor is sought among the dopings of 10¹⁷ to 10²¹ per cm³ that give the coefficient the carriers' own sign, and leave the Fermi level within 0.5 eV of the gap.", "Doping only moves the Fermi level in the static crystal's bands, which is crude at 10²¹ per cm³. Phonon drag and polarons are left out, and whether the crystal can be so doped or so heated isn't calculated.", "The remaining notes are on the crystal's structure and ground state.", "The gap in r²SCAN is typically 20 to 30% too narrow, by our tests."], "values": {"net_doping_per_cm3": [1e+18, 1e+19, 1e+20, 1e+21], "seebeck_coefficient_microvolt_per_K": {"300 K": [-426, -233, -79, null], "600 K": [-515, -319, -140, null], "900 K": [-568, -371, -184, null]}, "seebeck_coefficient_with_scattering_by_density_of_states_microvolt_per_K": {"300 K": [-383, -192, -52, null], "600 K": [-468, -273, -101, null], "900 K": [-518, -321, -137, null]}, "seebeck_coefficient_by_axis_microvolt_per_K": {"a": {"300 K": [null, null, -80, null], "600 K": [-515, -319, -140, null], "900 K": [-568, -371, -184, null]}, "b": {"300 K": [-426, -234, -80, null], "600 K": [-516, -320, -141, null], "900 K": [-570, -373, -186, null]}, "c": {"300 K": [-424, null, -79, null], "600 K": [-514, -318, -139, null], "900 K": [-567, -370, -183, null]}}, "conductivity_over_relaxation_time_1e18_per_ohm_m_s": {"300 K": [0.047, 0.47, 4.6, null], "600 K": [0.046, 0.46, 4.5, null], "900 K": [0.044, 0.44, 4.3, null]}, "conductivity_over_relaxation_time_by_axis_1e18_per_ohm_m_s": {"a": {"300 K": [null, null, 3.9, null], "600 K": [0.039, 0.39, 3.8, null], "900 K": [0.038, 0.37, 3.7, null]}, "b": {"300 K": [0.048, 0.48, 4.6, null], "600 K": [0.047, 0.47, 4.6, null], "900 K": [0.045, 0.45, 4.4, null]}, "c": {"300 K": [0.055, null, 5.2, null], "600 K": [0.053, 0.52, 5.1, null], "900 K": [0.051, 0.5, 4.9, null]}}, "fermi_level_above_the_conduction_band_bottom_eV": {"300 K": [-0.06, 0.0, 0.13, null], "600 K": [-0.18, -0.06, 0.11, null], "900 K": [-0.32, -0.14, 0.08, null]}, "conductivity_mass_in_electron_masses": {"300 K": [0.59, 0.6, 0.62, null], "600 K": [0.61, 0.61, 0.63, null], "900 K": [0.63, 0.64, 0.65, null]}, "seebeck_mass_in_electron_masses": {"300 K": [0.59, 0.59, 0.59, null], "600 K": [0.59, 0.59, 0.6, null], "900 K": [0.6, 0.6, 0.6, null]}, "highest_power_factor_over_relaxation_time_1e10_W_per_m_K2_s": {"300 K": 3.2, "600 K": 8.8, "900 K": 15}, "doping_at_that_power_factor_per_cm3": {"300 K": 4e+19, "600 K": 1e+20, "900 K": 2e+20}, "seebeck_coefficient_at_that_power_factor_microvolt_per_K": {"300 K": -133, "600 K": -135, "900 K": -138}, "gap_of_these_bands_eV": 3.25}, "structure": {"cell": {"a": 5.179, "b": 9.852, "c": 9.879}, "sites": [["Ca", "4a", 0, 0, 0.25], ["B", "8l", 0.0004, 0.2549, 0], ["S", "8k", 0.25, 0.25, 0.1454], ["S", "8l", 0.2427, 0.8955, 0]], "relaxed_in": "r²SCAN", "starting_structure": "a guess, made by putting other elements into another crystal's structure, and relaxing or resizing it with learned potentials"}, "ground_state": {"method": "r²SCAN", "program": "dft", "energy_above_hull_meV_per_atom": 0, "magnetic_order": "none"}, "notes_on_the_results": {"notes": ["The bands are r²SCAN's, corrected by a fit to HSE06's own levels at 45 k-points. Near the edges the fit misses a point that is left out of it by about 3 meV, on average.", "The bands have a gap of 3.25 eV, against a gap of 2.50 eV in r²SCAN with spin–orbit coupling.", "Within 0.3 eV of their bottom, the conduction bands have minima at the zone-boundary point k = (0, 1, 0) (one valley). Here k is in the reciprocal axes of the conventional cell. Valleys with a barrier of under 15 meV between them count as one. Where two bands cross, the interpolation can make the crossing look like a valley.", "The sums count the calculated bands' states within 1.2 eV of the band edges, with BoltzTraP2's limit on the Fermi function's argument (fd._FD_XMAX) set to 60. For the second set, our script finds the mean squared velocity at each energy in bins of 0.005 meV, on up to eight randomly shifted k-meshes.", "BoltzTraP2 interpolated the bands from 690 k-points that symmetry leaves distinct, and misses further points near the edges by about 1 meV. The crystal's lattice planes lie up to 9.9 Å apart, so each k-point near a band edge was put on a line of 12 across the zone, at right angles to those planes. As a check, the sums were repeated with lines of half as many, and with a Fourier series that is smoother from one line to the next, each time with other random shifts. That changes the given tables of Seebeck coefficients and conductivities by 5% or less, with a coefficient's size taken as at least 86 μV/K and at most 500. Any that it changes by over 5%, or doesn't give, is null, as is an axis's coefficient wherever its conductivity is. So is any mass or power factor that rests on one, or itself changes by over 10%, or whose best doping isn't settled.", "A Seebeck coefficient is also null where the Fermi level would lie over 0.5 eV beyond the gap, which wasn't calculated."]}, "run_times": {"this_property": ["r²SCAN+SOC single point with band energies, 5 runs (14 atoms, 48 k-points): from 7 s (bands at 8 k-points) to 48 s (bands at 151 k-points) on 16 vCPUs (AMD EPYC), summing to 2.0 min.", "Gaussian-process model of a hybrid's correction to the bands, 3 runs: 1 s each on 4 vCPUs (AMD EPYC), summing to 3 s.", "HSE06+SOC single point with band energies, 2 runs (14 atoms, 24 k-points, light settings): 72 s (bands at 15 k-points) and 85 s (bands at 19 k-points) on 16 vCPUs (AMD EPYC).", "r²SCAN+SOC single point with band energies, 3 runs (14 atoms, 48 k-points): from 92 s to 2.6 min (both of those: bands at 136 k-points) on 16 vCPUs (Intel Xeon), summing to 5.8 min.", "BoltzTraP2, band interpolation and Boltzmann transport, 3 runs (14 atoms, 9 bands): from 11 s (690 irreducible k-points) to 16 s (563 irreducible k-points) on 4 vCPUs (AMD EPYC), summing to 39 s.", "BoltzTraP2, band interpolation and search for valleys (14 atoms, 9 bands, 287 irreducible k-points): 2 s on 4 vCPUs (AMD EPYC).", "Together these used 2.8 vCPU-hours."]}}